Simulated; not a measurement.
{"formula": "Cd2OS", "space_group": "Cm", "property": "relaxed structure and formation energy", "method": {"name": "r²SCAN", "program": "dft", "known_error": "On compounds other than oxides and halides in our tests, it missed measured formation enthalpies by 0.06 eV per atom and volumes by 1.6% on average. Its competing phases and elements may have used any of our builds. Put on one zero, their energies agreed within 0.13 meV per atom in nine of ten, but about one magnetic run in fifty ended in another state."}, "notes": ["The hull is built from a list of measured and predicted phases of these elements, in the same method. Most of those were relaxed by a learned potential and then loosely by DFT, which in a few left the potential's cell as it was.", "A label such as Cd1 counts that element's sites, in the structure's order.", "The formation energy is relative to hcp Cd, O₂ molecules and orthorhombic S₈.", "The gap of an oxide of Zn, Cd, In or tetravalent Sn in r²SCAN is often half the real one."], "caution": "Some of these results are doubtful; see the notes after them.", "values": {"formation_energy_eV_per_atom": -0.952, "energy_above_hull_meV_per_atom": 82, "cohesive_energy_eV_per_atom": 2.94, "band_gap_eV": 0.56, "gap_is_direct": true, "least_direct_gap_eV": 0.56, "density_g_per_cm3": 5.64, "volume_Å3_per_atom": 20.1, "magnetic_order": "none", "dimensions_of_bonding": 3, "is_polar": true, "nearest_neighbours_Å": {"Cd–O": 2.18, "Cd–S": 2.52}, "neighbours": {"Cd1 and Cd3": "2 O at 2.20 to 2.23 Å (122 to 134° apart) and 2 S at 2.52 to 2.54 Å [CdO₂S₂, with angles of 100 to 134°]", "Cd2": "1 O at 2.19 Å and 3 S (2 at 2.52 and 1 at 2.54 Å) [CdOS₃ tetrahedron, angles 102 to 117°]", "Cd4": "3 O (1 at 2.18 and 2 at 2.23 Å) and 1 S at 2.55 Å [CdO₃S, with angles of 99, 110, 113 and 121°]", "O1 and O2": "4 Cd at 2.18 to 2.23 Å", "S1 and S2": "4 Cd at 2.52 to 2.55 Å"}, "shortest_distances_of_other_pairs_Å": {"Cd–Cd": 3.48}, "lowest_mixture_of_other_formulas": [{"formula": "CdO", "space_group": "Fm-3m", "share_of_atoms": 0.5, "formation_energy_eV_per_atom": -1.257, "structure_is_from": "the Materials Project"}, {"formula": "CdS", "space_group": "P6_3mc", "share_of_atoms": 0.5, "formation_energy_eV_per_atom": -0.81, "structure_is_from": "the Materials Project"}], "energy_above_that_mixture_meV_per_atom": 82}, "structure": {"cell": {"a": 12.881, "b": 3.899, "c": 6.564, "beta": 102.65}, "sites": [["Cd", "2a", 0, 0, 0], ["Cd", "2a", 0.2127, 0, 0.697], ["Cd", "2a", 0.4479, 0, 0.4121], ["Cd", "2a", 0.7349, 0, 0.1439], ["O", "2a", 0.1714, 0, 0.003], ["O", "2a", 0.9079, 0, 0.2484], ["S", "2a", 0.4148, 0, 0.7768], ["S", "2a", 0.6493, 0, 0.4601]], "relaxed_in": "r²SCAN", "before_relaxation": {"source": "a calculated one from the Alexandria database", "space_group": "Cm", "cell": {"a": 13.006, "b": 3.921, "c": 6.738, "beta": 101.17}, "sites": [["Cd", "2a", 0, 0, 0], ["Cd", "2a", 0.2189, 0, 0.7219], ["Cd", "2a", 0.457, 0, 0.4241], ["Cd", "2a", 0.7384, 0, 0.1719], ["O", "2a", 0.1746, 0, 0.0243], ["O", "2a", 0.9128, 0, 0.259], ["S", "2a", 0.4193, 0, 0.7825], ["S", "2a", 0.6573, 0, 0.4902]]}}, "notes_on_the_results": {"notes": ["DFT reaches this structure both by itself and after a learned potential has taken the relaxation's first steps. No distortion of lower symmetry was looked for, except any that an order of spins or orbitals brings, so the crystal may be unstable against one.", "With a gap as narrow as this crystal's, r²SCAN can put the wrong valley lowest, as it does in Ge.", "Through their 2 O and 2 S, Cd1 and Cd3 each share corners with 12 Cd (Cd–O/S–Cd 100 to 122°). Through its 1 O and 3 S, Cd2 shares corners with 12 Cd (Cd–O/S–Cd 101 to 116°). Through its 3 O and 1 S, Cd4 shares corners with 12 Cd (Cd–O/S–Cd 104 to 121°).", "Another structure of this formula, one from Alexandria in space group I-42d, lies 10 meV per atom below the crystal. That structure has a formation energy of −0.961 eV per atom and 20.2 Å³ per atom, and is listed with 8 atoms in its primitive cell. On its own mesh of k-points, that structure's gap is 0.7 eV in r²SCAN (a full calculation, which looks between those k-points, may find it up to 1 eV narrower, or closed).", "No moments survive from a start with parallel spins.", "The band gap is direct, at Γ."]}, "run_times": {"relaxation_and_ground_state": ["The learned potential PET-MAD, first guess at the structure, which DFT may not use (8 atoms): 11 s on 4 vCPUs (Intel Xeon).", "r²SCAN single point, 5 runs (8 atoms): from 15 s (72 k-points, spin-polarised) to 20 s (288 k-points) on 4 vCPUs (AMD EPYC), summing to 84 s.", "r²SCAN relaxation (8 atoms, 135 k-points, 5 steps): 10 s on 16 vCPUs (AMD EPYC).", "r²SCAN relaxation (8 atoms, 72 k-points, 5 steps): 15 s on 4 vCPUs (AMD EPYC).", "r²SCAN single point with band energies (8 atoms, 128 k-points, bands at 225 k-points): 14 s on 16 vCPUs (AMD EPYC).", "r²SCAN single point with band energies (8 atoms, 128 k-points, bands at 5 k-points): 13 s on 4 vCPUs (AMD EPYC).", "Together these used 15 vCPU-minutes."]}}